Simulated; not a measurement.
{"formula": "BaGaBi2", "space_group": "C2/c", "property": "plasma frequency and Fermi velocity", "method": {"name": "r²SCAN+rVV10", "program": "The DFT code and BoltzTraP2 26.3.1", "known_error": "In our tests on 28 metals, its plasma frequencies missed the measured ones by 13% in the median and were mostly too high, most of all in the magnets Fe and FeSn, at 1.7 and 2.6 times the measured."}, "notes": ["BoltzTraP2 interpolated the bands from 632 irreducible k-points. The sums over the Fermi surface are at 300 K, without spin–orbit coupling. The plasma frequency is Drude's, unscreened. All electrons are taken to have one mean free path λ, which isn't calculated. Correlations that make electrons heavier are left out."], "structure": {"cell": {"a": 6.767, "b": 13.019, "c": 6.726, "beta": 118.47}, "sites": [["Ba", "4e", 0, 0.1373, 0.25], ["Ga", "4e", 0, 0.7259, 0.25], ["Bi", "8f", 0.1908, 0.3916, 0.1434]], "relaxed_in": "r²SCAN+rVV10", "starting_structure": "a calculated one from the Alexandria database"}, "values": {"plasma_frequency_eV": 3.31, "rms_fermi_velocity_1e5_m_per_s": 5.72, "resistivity_times_mean_free_path_1e-16_ohm_m2": 27.3, "lowest_plasma_frequency_eV": 2.33, "highest_plasma_frequency_eV": 4.39, "resistivity_times_mean_free_path_along_best_axis_1e-16_ohm_m2": 16.7, "resistivity_times_mean_free_path_along_worst_axis_1e-16_ohm_m2": 47.4}, "ground_state": {"method": "r²SCAN+rVV10", "program": "dft", "energy_above_hull_meV_per_atom": 49, "magnetic_order": "none"}, "notes_on_the_results": {"notes": ["The plasma frequency is 4.39 eV at 12° from a, 2.86 at 12° from the normal to the ab plane and 2.33 along b, with a root mean square of 3.31. On their own k-mesh, these sums have 0.42 states per eV and atom at the Fermi level.", "The resistivity times λ is 16.7 × 10⁻¹⁶ Ω m² at 9° from a, 34.4 at 9° from the normal to the ab plane and 47.4 along b, with a harmonic mean of 27.3."]}, "run_times": {"this_property": ["r²SCAN+rVV10 single point with band energies, 5 runs (8 atoms, 192 k-points): from 12 s (bands at 88 k-points) to 32 s (bands at 320 k-points) on 16 vCPUs (AMD EPYC), summing to 1.7 min.", "BoltzTraP2, band interpolation and Boltzmann transport, 3 runs (8 atoms): from 4 s (3 bands, 88 irreducible k-points) to 11 s (4 bands, 632 irreducible k-points) on 4 vCPUs (Intel Xeon), summing to 20 s.", "Together these used 28 vCPU-minutes."]}}